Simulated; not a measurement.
{"series": "Permittivity and gap: perovskite ATiO₃ with 1 La for A and 1 Al for Ti in 8 formula units, with its cations in a quasi-random order, stress-free", "what_changes": "A", "about": "These values are gathered from the members' own records, and the series may have further members that aren't given here. A pair of members is compared in the methods that have both. The methods disagree on it if two put it in opposite orders, each by more than any stated margin, and it's otherwise too close to tell if one is within that margin. Signs are counted likewise. A percentage is null where the mean size is within the margin. Agreement between methods doesn't show that they're right.", "quantities": [{"quantity": "1000 over the mean static permittivity", "methods_and_checks": [{"for": ["Ba"], "about": "DFT in VASP at 0 K, in small ordered cells, from structures that the learned potential PET-MAD proposed. Each functional has its own relaxations. A ferroelectric cell's permittivity is that of one frozen domain. So a dopant or strain that makes it more polar can lower it here, and yet raise it at room temperature, by bringing the Curie point nearer. No such permittivity has a check against measurements. Of the checks against measurements that bear on such cells, r²SCAN+rVV10 passed 2 and missed 3, as the members' records say. It missed the check of changes with doping and alloying. A doped cell is one arrangement in one shape of cell, either of which can decide the sign of a change."}, {"for": ["Ca"], "about": "DFT in VASP at 0 K, in small ordered cells, from structures that the learned potential PET-MAD proposed. Each functional has its own relaxations. A ferroelectric cell's permittivity is that of one frozen domain. So a dopant or strain that makes it more polar can lower it here, and yet raise it at room temperature, by bringing the Curie point nearer. No such permittivity has a check against measurements. Of the checks against measurements that bear on such cells, r²SCAN+rVV10 passed 2 and missed 3, as the members' records say. It missed the check of changes with doping and alloying. A doped cell is one arrangement in one shape of cell, either of which can decide the sign of a change. Undoped CaTiO₃'s permittivity in r²SCAN+rVV10 is about 290 to 590 along its axes, against a measured 170 at room temperature (quoted by Železný and others)."}, {"for": ["Sr"], "about": "DFT in VASP at 0 K, in small ordered cells, from structures that the learned potential PET-MAD proposed. Each functional has its own relaxations. A ferroelectric cell's permittivity is that of one frozen domain. So a dopant or strain that makes it more polar can lower it here, and yet raise it at room temperature, by bringing the Curie point nearer. No such permittivity has a check against measurements. Of the checks against measurements that bear on such cells, r²SCAN+rVV10 passed 2 and missed 3, as the members' records say. It missed the check of changes with doping and alloying. A doped cell is one arrangement in one shape of cell, either of which can decide the sign of a change. Undoped SrTiO₃ is slightly ferroelectric here in r²SCAN+rVV10 and PBEsol, but not in the LDA, so a change that undoes this can raise its permittivity. The real crystal isn't polar even when cold, because of its ions' quantum motion, which is left out here."}], "members": [{"member": "Ba", "note": "By formal charges, its ions' shifts give a polarisation in µC/cm² of 14.2 in r²SCAN+rVV10, 14.1 in PBEsol and 8.3 in the LDA. Its own record lists a doubt.", "r²SCAN+rVV10": 10.8, "PBEsol": 9.7, "LDA": 5.1}, {"member": "Ca", "note": "By formal charges, its ions' shifts give a polarisation in µC/cm² of 1.9 in r²SCAN+rVV10, 3.1 in PBEsol and 0.9 in the LDA. Its own record lists a doubt.", "r²SCAN+rVV10": 4.0, "PBEsol": 3.6, "LDA": 7.4}, {"member": "Sr", "note": "By formal charges, its ions' shifts give a polarisation in µC/cm² of 1.7 in r²SCAN+rVV10, 3.9 in PBEsol and 1.5 in the LDA. Its own record lists a doubt.", "r²SCAN+rVV10": 3.5, "PBEsol": 3.5, "LDA": 5.1}], "agreement": {"margin": 0.3, "all methods": {"on_each_member's_sign": {"agree": 3, "disagree": 0}, "on_each_pair's_order": {"agree": 0, "disagree": 1, "too_close_to_tell": 2}}, "PBEsol against r²SCAN+rVV10": {"on_each_member's_sign": {"agree": 3, "disagree": 0}, "on_each_pair's_order": {"agree": 2, "disagree": 0, "too_close_to_tell": 1}, "mean_difference": -0.5, "mean_absolute_difference_as_percent_of_the_mean_size": 8.2, "mean_absolute_difference_in_changes_between_members_as_percent_of_their_mean_size": 15.1}, "LDA against r²SCAN+rVV10": {"on_each_member's_sign": {"agree": 3, "disagree": 0}, "on_each_pair's_order": {"agree": 1, "disagree": 1, "too_close_to_tell": 1}, "mean_difference": -0.233, "mean_absolute_difference_as_percent_of_the_mean_size": 58.5, "mean_absolute_difference_in_changes_between_members_as_percent_of_their_mean_size": 124.7}}}, {"quantity": "the permittivity between fields of ±1 MV/cm along the most polarisable axis", "methods_and_checks": ["DFT in VASP at 0 K, in small ordered cells, from structures that the learned potential PET-MAD proposed. Each functional has its own relaxations. Of the checks against measurements that bear on such cells, r²SCAN+rVV10 passed none and missed 1, as the members' records say. A doped cell is one arrangement in one shape of cell, either of which can decide the sign of a change."], "members": [{"member": "Ba", "note": "The field switches it in every functional. Its own record lists a doubt.", "r²SCAN+rVV10": 217.0, "PBEsol": 219.0, "LDA": 186.0}, {"member": "Ca", "note": "Its own record lists a doubt.", "r²SCAN+rVV10": 137.0, "PBEsol": 149.0, "LDA": 111.0}, {"member": "Sr", "note": "Its own record lists a doubt.", "r²SCAN+rVV10": 138.0, "PBEsol": 154.0, "LDA": 120.0}], "agreement": {"margin": 5.6, "all methods": {"on_each_member's_sign": {"agree": 3, "disagree": 0}, "on_each_pair's_order": {"agree": 2, "disagree": 0, "too_close_to_tell": 1}}, "PBEsol against r²SCAN+rVV10": {"on_each_member's_sign": {"agree": 3, "disagree": 0}, "on_each_pair's_order": {"agree": 2, "disagree": 0, "too_close_to_tell": 1}, "mean_difference": 10.0, "mean_absolute_difference_as_percent_of_the_mean_size": 6.1, "mean_absolute_difference_in_changes_between_members_as_percent_of_their_mean_size": 17.5}, "LDA against r²SCAN+rVV10": {"on_each_member's_sign": {"agree": 3, "disagree": 0}, "on_each_pair's_order": {"agree": 2, "disagree": 0, "too_close_to_tell": 1}, "mean_difference": -25.0, "mean_absolute_difference_as_percent_of_the_mean_size": 15.2, "mean_absolute_difference_in_changes_between_members_as_percent_of_their_mean_size": 16.2}}}, {"quantity": "the gap, in eV", "methods_and_checks": ["DFT in VASP at 0 K, in small ordered cells, from structures that the learned potential PET-MAD proposed. Each functional has its own relaxations, but for the hybrids and any G₀W₀, which are on the r²SCAN+rVV10 structures. Of the checks against measurements that bear on such cells, HSE06 passed 1 and missed none, as the members' records say. A doped cell is one arrangement in one shape of cell, either of which can decide the sign of a change."], "members": [{"member": "Ba", "note": "Its own record lists a doubt.", "r²SCAN+rVV10": 2.49, "PBEsol": 2.12, "LDA": 1.94, "HSE06": 3.6, "dielectric-dependent hybrid": 3.59}, {"member": "Ca", "note": "Its own record lists a doubt.", "r²SCAN+rVV10": 2.68, "PBEsol": 2.33, "LDA": 2.32, "HSE06": 3.83, "dielectric-dependent hybrid": 3.82}, {"member": "Sr", "note": "Its own record lists a doubt.", "r²SCAN+rVV10": 2.31, "PBEsol": 1.99, "LDA": 1.96, "HSE06": 3.44, "dielectric-dependent hybrid": 3.43}], "agreement": {"margin": 0.02, "all methods": {"on_each_member's_sign": {"agree": 3, "disagree": 0}, "on_each_pair's_order": {"agree": 2, "disagree": 0, "too_close_to_tell": 1}}, "PBEsol against r²SCAN+rVV10": {"on_each_member's_sign": {"agree": 3, "disagree": 0}, "on_each_pair's_order": {"agree": 3, "disagree": 0}, "mean_difference": -0.347, "mean_absolute_difference_as_percent_of_the_mean_size": 13.9, "mean_absolute_difference_in_changes_between_members_as_percent_of_their_mean_size": 13.5}, "LDA against r²SCAN+rVV10": {"on_each_member's_sign": {"agree": 3, "disagree": 0}, "on_each_pair's_order": {"agree": 2, "disagree": 0, "too_close_to_tell": 1}, "mean_difference": -0.42, "mean_absolute_difference_as_percent_of_the_mean_size": 16.8, "mean_absolute_difference_in_changes_between_members_as_percent_of_their_mean_size": 54.1}, "HSE06 against r²SCAN+rVV10": {"on_each_member's_sign": {"agree": 3, "disagree": 0}, "on_each_pair's_order": {"agree": 3, "disagree": 0}, "mean_difference": 1.13, "mean_absolute_difference_as_percent_of_the_mean_size": 45.3, "mean_absolute_difference_in_changes_between_members_as_percent_of_their_mean_size": 10.8}, "dielectric-dependent hybrid against r²SCAN+rVV10": {"on_each_member's_sign": {"agree": 3, "disagree": 0}, "on_each_pair's_order": {"agree": 3, "disagree": 0}, "mean_difference": 1.12, "mean_absolute_difference_as_percent_of_the_mean_size": 44.9, "mean_absolute_difference_in_changes_between_members_as_percent_of_their_mean_size": 10.8}}}]}